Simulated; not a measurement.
{"formula": "Sr3ZnBi", "space_group": "C2/m", "property": "Bader charges", "method": {"name": "r²SCAN+rVV10, with Bader's analysis of the density", "program": "our DFT code", "known_error": "In our tests on over 100 crystals, our DFT code's and VASP's mean charges of an element differed by 0.01 e in the median, and by about 0.3 e at most, in perchlorates, where our DFT code's match a calculation with all the electrons."}, "notes": ["Sites are numbered by element in the order of the structure's list, and are given only where an element's atoms differ by 0.05 e or more.", "A Bader charge is not an oxidation state: in a salt it's usually smaller, and in an alloy it also counts how the atoms share the space.", "Our own script averages the atoms' charges, and gives any maximum of the density on a bond between two like atoms of a non-metal or metalloid to those atoms.", "Electrons between the atoms, as in an electride, count as an atom's unless the density has a maximum there.", "The values leave out spin–orbit coupling."], "caution": "The crystal's structure or ground state is in some doubt; see the notes after the results.", "values": {"mean_charges_e": {"Sr": 1.14, "Zn": -1.37, "Bi": -2.06}, "charges_of_unlike_sites_e": {"Sr1": 1.24, "Sr2": 1.32, "Sr3": 0.87}, "mean_basin_volumes_Å3": {"Sr": 28.4, "Zn": 41.9, "Bi": 61.1}}, "structure": {"cell": {"a": 17.623, "b": 4.551, "c": 9.396, "beta": 93.22}, "sites": [["Sr", "4i", 0.0455, 0, 0.1759], ["Sr", "4i", 0.2425, 0, 0.8155], ["Sr", "4i", 0.3932, 0, 0.4336], ["Zn", "4i", 0.2186, 0, 0.4572], ["Bi", "4i", 0.389, 0, 0.0716]], "relaxed_in": "r²SCAN+rVV10", "starting_structure": "a calculated one from the Alexandria database"}, "ground_state": {"method": "r²SCAN+rVV10", "program": "our DFT code", "energy_above_hull_meV_per_atom": 95, "magnetic_order": "antiferromagnetic"}, "notes_on_the_results": {"notes": ["The remaining notes are on the crystal's structure and ground state.", "Only some starts reach its moments, and DFT often gives such a metal moments that the real one lacks, so this one's may not be real."]}, "run_times": {"this_property": ["Our DFT code, r²SCAN+rVV10 single point with Bader charges (10 atoms, 270 k-points, spin-polarised): 67 s on 16 vCPUs (AMD EPYC)."]}}